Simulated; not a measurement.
{"fragment": "cyclo[CH(SiH)CHCHCHCH]", "formula": "SiC5H6", "face": "C49-TiSi₂(021)", "about": "Part of a network of reactions for the thermal atomic layer deposition of TiSi2 on itself. The slab was cut from the crystal at rev-vdW-DF2's lattice (a = 3.537, b = 13.585, c = 3.572 Å), and is 8.6 Å thick, with its lowest 56% of atoms held and Si outermost. In rev-vdW-DF2 it had the lowest surface energy, by only 0.1%, of 34 endings of 9 low-index faces that aren't polar, each in its smallest cell, at chemical potentials midway between those of the film's equilibria with its two neighbouring solids. In rev-vdW-DF2's tests of this slab with Cl, CO and an adatom, a finer k-mesh than the energies' moved an energy of adsorption by up to 0.010 eV (0.7%), a wider cell (where the site was the same) by 0.01 eV (0.8%), and more held layers by 0.04 eV (3.3%), where the percentages are of those energies' mean size. By rev-vdW-DF2's static energies this ending would take up more Si even at the film's Si-poor limit, so a lone fragment here binds to a face that would probably be partly covered. The solid TiSi2 of a cycle's reactions is the usual form, against which this one's static energy is -0.015 eV an atom in rev-vdW-DF2. The film is taken to be this form of the crystal, though it may grow in another, or be amorphous.", "method": "Plane-wave PAW DFT. rev-vdW-DF2 made the structures and vibrations, from starts that learned potentials proposed, and r²SCAN+rVV10, optB88-vdW and RPBE are single points on those structures. optB88-vdW is close kin to rev-vdW-DF2, so their agreement shows little, and RPBE has no dispersion, so it binds large fragments too weakly. A star marks what is adsorbed. Each fragment is alone in its cell on a clean face, where a film that grows is crowded and rough. Energies are electronic, with no zero-point energy unless they say so. The slab is Ti30Si60, with its lowest 50 atoms held, in a cell of 1.36 nm² by 25 Å, with a dipole correction. Its k-mesh is 2×2 shifted for structures and 3×3 for energies, which are extrapolated from a Gaussian smearing of 0.2 eV. Each energy had a search for lower electronic states. rev-vdW-DF2's also tested for a magnet, and the other methods have spin only where it found one. Free molecules and solids were relaxed in rev-vdW-DF2 too, in cells and meshes of their own, and each method has one cutoff for them and the slab. Atoms count as bonded within 1.22 times the sum of their covalent radii plus 0.1 Å, and hollows of different stacking aren't told apart. Wavenumbers are with the slab held still, so by the reduced mass the stretch of a bond to one of its atoms is too low, by up to about half where that atom is much the lighter.", "search": "The learned potential PET-MAD relaxed 112 starts, which were made by docking it at random sites. It then tried 96 changes to the lowest. Another learned potential relaxed 144 more starts. DFT relaxed 2 of the proposed structures.", "known_errors": ["Against 9 binding energies of H, O and small molecules on Ru, Rh and Ir, derived from measurements, the mean absolute error was 0.33 eV (29% of the mean size) in rev-vdW-DF2, 0.49 (43%) in r²SCAN+rVV10, 0.33 (29%) in optB88-vdW and 0.29 (25%) in RPBE. In rev-vdW-DF2, all of them were too strong. RPBE's error is mostly that of NH₃ and two alkanes, which it binds too weakly or not at all. In rev-vdW-DF2, 7 differences between them of over 0.2 eV (0.61 on average) were 25% off, and 100% had the right sign. So rev-vdW-DF2 missed our pass mark (0.2 eV and 25%, with differences under 50% off and 85% right in sign). Trends between faces are barely tested. No measured case had a halogen, a precursor or a large ligand, or was on Mo or a compound.", "A random 75 early fragments were searched again, about three times as hard and from another seed. In rev-vdW-DF2 that found a state over 0.1 eV lower (3% of a mean formation energy) in 6 of them, by at most 0.8 eV. The larger ones among them had had about 50 to 65 starts on PET-MAD, where later ones have 112."], "first_starts_that_became_something_else_on_PET-MAD": {"[CH]1[CH][CH]2[SiH][CH]2[CH]1*": 17, "(Cp)* + SiH*": 2, "cyclo[CH(Si)CHCHCHCH]* + H*": 2, "[CH]1[CH][CH]2[CH]3[CH]1[SiH]23*": 1, "others": 1}, "formation_energy_eV": {"reaction": "SiH4(g) + 5 CH4(g) → cyclo[CH(SiH)CHCHCHCH]* + 9 H2(g)", "rev-vdW-DF2": 4.6, "r²SCAN+rVV10": 5.15, "optB88-vdW": 4.69, "RPBE": 6.42, "range": "1.82 eV, 35% of their mean size (0.55 eV without RPBE)", "signs": "agree"}, "in_rev-vdW-DF2": {"bonded": "Si to 2 Si and 1 Ti; C to 1 Si (×2)", "bonds_to_the_slab_Å": {"Si1–Si(s)": [2.36, 2.4], "Si1–Ti(s)": [2.81], "C5–Si(s)": [1.98], "C11–Si(s)": [2.0]}, "own_bonds_Å": {"Si1–H2": 1.5, "Si1–C3": 1.92, "C3–C5": 1.56, "C5–C7": 1.5, "C7–C9": 1.35, "C3–C11": 1.55, "C9–C11": 1.49}, "bader_charge_e": -0.98, "bader_charges_e": {"Si1": 1.28, "C3": -0.62, "C5": -0.55, "C7": -0.07, "C9": -0.06, "C11": -0.52}, "work_function_eV": {"clean": 4.95, "with_it": 4.41}, "d_band_centre_of_the_bonded_atoms_when_clean_eV": 1.01, "largest_move_of_a_slab_atom_Å": 0.19, "poses_and_their_eV_above_it_on_the_structures_mesh": [["Si to 2 Si and 1 Ti; C to 1 Si (×2)", 0.0], ["Si to 2 Si and 1 Ti; C to 1 Si (×2)", 0.12]], "structure_Å": "Si1 0.00 0.00 1.20; H2 -0.77 0.75 2.25; C3 1.39 -1.00 2.06; H4 1.34 -0.75 3.14; C5 2.85 -0.72 1.60; H6 3.26 0.22 2.01; C7 3.56 -1.97 2.02; H8 4.64 -2.04 2.11; C9 2.68 -2.98 2.21; H10 2.95 -4.00 2.49; C11 1.28 -2.55 1.95; H12 0.53 -2.98 2.63; Ti(s) 0.51 -0.93 -1.40; Si(s) 0.45 1.68 -0.38; Si(s) -1.80 -1.14 0.10; Si(s) 2.95 -0.76 -0.37; Si(s) 0.76 -3.24 0.14"}, "run_times": ["a search for a fragment's poses with the learned potential PET-MAD (102 atoms): 682 s on 16 vCPUs (AMD EPYC).", "relaxations with a learned potential, and not DFT (102 atoms): 21 s on one shared H100.", "rev-vdW-DF2 relaxation of a slab, 3 runs (90 to 102 atoms): 52 to 199 s each on 16 vCPUs (Intel Xeon).", "rev-vdW-DF2 single point on a slab, with a search for lower electronic states, 3 runs (90 to 102 atoms): 31 to 603 s each on 16 vCPUs (AMD EPYC, Intel Xeon).", "r²SCAN+rVV10 single point on a slab, with a search for lower electronic states, 2 runs (90 to 102 atoms): 119 to 275 s each on 16 vCPUs (AMD EPYC, Intel Xeon).", "optB88-vdW single point on a slab, with a search for lower electronic states, 2 runs (90 to 102 atoms): 33 to 105 s each on 16 vCPUs (AMD EPYC, Intel Xeon).", "RPBE single point on a slab, with a search for lower electronic states, 2 runs (90 to 102 atoms): 39 to 44 s each on 16 vCPUs (AMD EPYC).", "rev-vdW-DF2 force constants of an adsorbate by finite differences in the DFT code, 2 runs (102 atoms): 538 to 1,203 s each on 16 vCPUs (Intel Xeon)."]}